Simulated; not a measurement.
{"formula": "Ba2In2O5", "space_group": "Pmm2", "property": "surface energy and band edges", "of": {"face": "(0 1 1)", "terminations": ["O, with Ba at 0.17 Å, O at 0.33 Å and In at 0.73 Å beneath it as cut", "InO, with O at 0.85 Å beneath it as cut"]}, "method": {"name": "r²SCAN on a slab", "program": "dft"}, "notes": ["The cut breaks 17.7 Ba–O (2.64 to 3.16 Å) and 5.0 In–O (2.13 to 2.36 Å) bonds per nm², for the two new faces together.", "The slab's two sides differ, so its energy and stress are their means, and any pair of numbers is in the order of the terminations.", "The slab is bare and stoichiometric. A learned potential (PET-OMat) chose its cut.", "The remaining notes are on the crystal's structure and ground state.", "The gap of an oxide of Zn, Cd, In or tetravalent Sn in r²SCAN is often half the real one."], "caution": "Some of these results are doubtful; see the notes after them.", "structure": {"cell": {"a": 4.12, "b": 8.627, "c": 4.253}, "sites": [["Ba", "2g", 0, 0.2176, 0], ["In", "1c", 0.5, 0, 0.4905], ["In", "1d", 0.5, 0.5, 0.5727], ["O", "1a", 0, 0, 0.5058], ["O", "1b", 0, 0.5, 0.7631], ["O", "1c", 0.5, 0, 0.9905], ["O", "2h", 0.5, 0.2723, 0.4477]], "relaxed_in": "r²SCAN", "starting_structure": "a calculated one from the Alexandria database", "slab": {"atoms": 45, "thickness_A": 19.1, "surface_cell": {"a": 4.12, "b": 9.62, "gamma": 90.0}}}, "values": {"mean_surface_energy_J_per_m2": null, "ionisation_energy_eV": null, "electron_affinity_eV": null}, "ground_state": {"method": "r²SCAN", "program": "dft", "energy_above_hull_meV_per_atom": 60, "magnetic_order": "none"}, "notes_on_the_results": {"notes": ["As cut, the slab seems to have an electric field inside, from a polar cut or from charge that passes between its sides, and it wasn't relaxed. Another termination of this face needn't have one. Such a field tilts a slab's levels, and makes its energy depend on its thickness. So its figures are unreliable, and none is given as a value.", "The remaining notes are on the crystal's structure and ground state.", "Another structure of this formula, one from the Materials Project in space group Ima2, lies 59 meV per atom below the crystal."], "on_the_method": {"known_error": "None applies, since it gives no value."}}, "run_times": {"this_property": ["The learned potential PET-OMat, first guess at the structure, which DFT may not use (9 atoms): 7 s on 4 vCPUs (AMD EPYC).", "The learned potential PET-OMat, screening and relaxations of candidate slabs, 6 runs (at most 128 atoms): from 28 s (1 face) to 5.8 min (12 faces) on 16 vCPUs, summing to 12 min.", "r²SCAN single point, 30 runs: from 19 s (9 atoms, 1,404 k-points) to 9.4 min (90 atoms, 42 k-points, cell with vacuum) on 16 vCPUs, summing to 69 min.", "r²SCAN single point, 12 runs: from 14 s (9 atoms, 90 k-points) to 70 s (36 atoms, 15 k-points, cell with vacuum) on 4 vCPUs (Intel Xeon), summing to 6.5 min.", "r²SCAN relaxation in a fixed cell, 10 runs (cell with vacuum): from 21 s (36 atoms, 8 k-points, 9 steps) to 10 min (90 atoms, 20 k-points, 11 steps) on 16 vCPUs, summing to 22 min.", "r²SCAN single point with band energies, 2 runs (28 k-points, bands at 26 k-points, cell with vacuum): 2.0 min (45 atoms) and 2.7 min (54 atoms) on 16 vCPUs (Intel Xeon).", "r²SCAN single point with band energies, 2 runs (9 atoms, bands at 1 k-point): 12 s (75 k-points) and 18 s (120 k-points) on 4 vCPUs (Intel Xeon).", "HSE06 single point with band energies (9 atoms, 120 k-points, bands at 1 k-point): 27 s on 16 vCPUs (Intel Xeon).", "HSE06 single point, 3 runs (cell with vacuum): from 30 s (27 atoms, 8 k-points) to 1.9 min (36 atoms, 15 k-points) on 16 vCPUs, summing to 4.1 min.", "Together these used 30 vCPU-hours.", "These runs were for 10 cuts of its faces together."]}}